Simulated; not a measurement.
{"formula": "Mg2Zr7", "space_group": "P-31m", "property": "magnetic ground state among collinear orders", "method": {"name": "r²SCAN", "program": "dft", "known_error": "On metals with no moment on V to Ni or in an f shell in our tests, it told rightly whether a magnet has a net moment or is an antiferromagnet in 4 of 7, gave moments to 7 of 18 that have no magnetic order, and made weak magnets' moments several times too large. Its competing phases and elements may have used any of our builds. Put on one zero, their energies agreed within 0.13 meV per atom in nine of ten, but about one magnetic run in fifty ended in another state."}, "notes": ["The moments are spins alone, and a site's is that within a sphere whose radius is about 0.4 of its atom's shortest bond.", "A label such as Zr1 counts that element's sites, in the structure's order.", "r²SCAN can give a metal moments that are too large, or that the real one lacks, and can choose the wrong order."], "caution": "Some of these results are doubtful; see the notes after them.", "structure": {"cell": {"a": 5.599, "c": 7.765}, "sites": [["Mg", "2c", "1/3", "2/3", 0], ["Zr", "1a", 0, 0, 0], ["Zr", "6k", 0.3334, 0, 0.3383]], "relaxed_in": "r²SCAN", "starting_structure": "a calculated one from the Alexandria database"}, "values": {"magnetic_order": "antiferromagnetic", "kind_of_order_is_decided_in_this_method": true, "net_moment_μB_per_formula_unit": 0.0, "site_moments_μB": {"Mg": [0.04, -0.04], "Zr1": [0.95, -0.95], "Zr2": [0.1, -0.1]}, "list_of_orders": [{"order": "the ground state's order (spins opposed in none of the Zr1–Zr1 pairs at 5.60 Å and all at 7.75 Å)", "energy_meV_per_magnetic_atom": -9.8}, {"order": "parallel spins", "energy_meV_per_magnetic_atom": 0}, {"order": "spins opposed in 2/3 of the Zr1–Zr1 pairs at 5.60 Å and none at 7.75 Å", "energy_meV_per_magnetic_atom": 17.5}, {"order": "spins opposed in 2/3 of the Zr1–Zr1 pairs at 5.60 Å and all at 7.75 Å", "energy_meV_per_magnetic_atom": 23}]}, "ground_state": {"method": "r²SCAN", "program": "dft", "energy_above_hull_meV_per_atom": 109}, "notes_on_the_results": {"notes": ["By their coarse meshes of k-points, the list's energies can be several meV off.", "Spins are parallel out to 5.60 Å, and opposed in all of the Zr1–Zr1 pairs at 7.76 Å and in all at 9.57 Å. The spins form alternating (001) layers, 7.8 Å apart.", "This is the lowest state found from five collinear starts. The list's distances and energies, per magnetic atom, are from rougher runs with fewer k-points, on the structure relaxed from parallel spins. With the two compared states relaxed and with the full k-points, this state lies 4.6 meV per magnetic atom below parallel spins. The list leaves out the state without moments, which lies at +189. The atoms that count as magnetic here are 1/7 of the Zr."]}}